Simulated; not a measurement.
{"formula": "Rb2SnBi", "space_group": "Pbcm", "property": "relaxed structure and formation energy", "method": {"name": "r²SCAN+rVV10", "program": "dft"}, "notes": ["A learned potential took the relaxation's first steps, and DFT finished it. No distortion of lower symmetry was looked for, except any that an order of spins or orbitals brings, so the crystal may be unstable against one.", "The hull is built from a list of measured and predicted phases of these elements, in the same method. Most of those were relaxed by a learned potential and then loosely by DFT, which in a few left the potential's cell as it was.", "Without spin–orbit coupling, which lowers free atoms of Tl, Pb, Bi and Po, the cohesive energy is too high.", "A label such as Rb1 counts that element's sites, in the structure's order.", "The formation energy is relative to bcc Rb, grey Sn and rhombohedral Bi.", "Our list of phases has no other structure of this formula, so none was compared."], "caution": "Some of these results are doubtful; see the notes after them.", "structure": {"cell": {"a": 7.053, "b": 13.772, "c": 6.552}, "sites": [["Rb", "4d", 0.1134, 0.1634, 0.25], ["Rb", "4d", 0.336, 0.4883, 0.25], ["Sn", "4c", 0.5948, 0.25, 0], ["Bi", "4d", 0.166, 0.8893, 0.25]], "relaxed_in": "r²SCAN+rVV10", "before_relaxation": {"source": "a calculated one, made by putting other elements into a structure from the Materials Project or the Crystallography Open Database and relaxing it with the learned potential PET-OMat", "space_group": "Pbcm", "cell": {"a": 7.237, "b": 14.224, "c": 6.636}, "sites": [["Rb", "4d", 0.1031, 0.1632, 0.25], ["Rb", "4d", 0.3333, 0.4859, 0.25], ["Sn", "4c", 0.588, 0.25, 0], ["Bi", "4d", 0.1717, 0.8865, 0.25]]}}, "values": {"formation_energy_eV_per_atom": -0.457, "energy_above_hull_meV_per_atom": 0, "cohesive_energy_eV_per_atom": 2.38, "band_gap_eV": 0.0, "states_at_fermi_level_per_eV_per_atom": null, "unenhanced_sommerfeld_coefficient_mJ_per_K2_per_mol_of_atoms": null, "density_g_per_cm3": 5.2, "volume_Å3_per_atom": 39.78, "magnetic_order": "none", "formation_energy_with_spin_orbit_eV_per_atom": -0.455, "band_gap_with_spin_orbit_eV": 0.0, "states_at_fermi_level_with_spin_orbit_per_eV_per_atom": null, "dimensions_of_bonding": 3, "is_polar": false, "nearest_neighbours_Å": {"Sn–Bi": 3.03, "Rb–Bi": 3.68}, "neighbours": {"Rb1": "4 Bi (1 at 3.68, 1 at 3.79 and 2 at 3.89 Å), 4 Sn (2 at 3.95 and 2 at 4.18 Å) and 6 Rb at 3.98 to 4.57 Å", "Rb2": "4 Bi (1 at 3.77, 1 at 3.79 and 2 at 3.87 Å), 6 Rb at 3.98 to 4.57 Å and 4 Sn (2 at 3.99 and 2 at 4.10 Å)", "Sn": "2 Bi at 3.03 Å, 2 Sn at 3.28 Å and 8 Rb at 3.95 to 4.18 Å", "Bi": "2 Sn at 3.03 Å (65° apart) and 8 Rb at 3.68 to 3.89 Å"}, "lowest_mixture_of_other_formulas": [{"formula": "RbBi", "space_group": "P2_1/c", "share_of_atoms": 0.5, "formation_energy_eV_per_atom": -0.483, "structure_is_from": "the Materials Project"}, {"formula": "RbSn", "space_group": "I4_1/acd", "share_of_atoms": 0.5, "formation_energy_eV_per_atom": -0.387, "structure_is_from": "the Materials Project"}], "energy_above_that_mixture_meV_per_atom": -22}, "notes_on_the_results": {"notes": ["The values with spin–orbit coupling rest on a further run, with no atom moved. All the others leave it out. Its states at the Fermi level have no value with spin–orbit coupling, since the further runs, on their own k-points, don't agree well enough with the ground state.", "The relaxed crystal is itself among the listed phases, one built by analogy with a form of K₂SnBi.", "No moments survive from a start with parallel spins.", "It has no gap, as the valence and conduction bands overlap, by at least 0.17 eV.", "With spin–orbit coupling it has no gap, as the valence and conduction bands overlap by at least 0.10 eV. Without it there is none, as they overlap by at least 0.17 eV. The two overlaps come from different k-points, so a change in them needn't all be the coupling's.", "Its bands, in r²SCAN+rVV10, touch or overlap only slightly, and that functional can close a real gap.", "No value is given for the states at the Fermi level or the Sommerfeld coefficient, since the k-mesh may be too coarse for them."], "on_the_method": {"known_error": "On compounds with a large volume per atom in our tests, it missed measured formation enthalpies by 0.06 eV per atom and volumes by 1.7% on average. Its competing phases and elements may have used any of our builds. Put on one zero, their energies agreed within 0.13 meV per atom in nine of ten, but about one magnetic run in fifty ended in another state."}}, "run_times": {"relaxation_and_ground_state": ["The learned potential PET-MAD, first guess at the structure, which DFT may not use (16 atoms): 7 s on 4 vCPUs (AMD EPYC).", "r²SCAN+rVV10 single point (16 atoms, 18 k-points, spin-polarised): 40 s on 4 vCPUs (Intel Xeon).", "r²SCAN+rVV10 single point, 2 runs (16 atoms, 60 k-points, light settings): 6 s (spin-polarised) and 7 s on 16 vCPUs.", "r²SCAN+rVV10 relaxation, 2 runs (16 atoms): 13 s (64 k-points, 7 steps) and 24 s (144 k-points, 4 steps) on 16 vCPUs.", "r²SCAN+rVV10 single point with band energies, 2 runs (16 atoms, 64 k-points): 7 s (bands at 23 k-points) and 13 s (bands at 85 k-points) on 16 vCPUs (AMD EPYC).", "r²SCAN+rVV10 single point with density of states (16 atoms, 32 k-points, 256-point k-mesh for the density of states): 12 s on 16 vCPUs (AMD EPYC).", "r²SCAN+rVV10+SOC single point with density of states (16 atoms, 32 k-points, 256-point k-mesh for the density of states): 44 s on 16 vCPUs (Intel Xeon).", "r²SCAN+rVV10+SOC single point with band energies (16 atoms, 32 k-points, bands at 11 k-points): 16 s on 16 vCPUs (AMD EPYC).", "Together these used 41 vCPU-minutes."]}}